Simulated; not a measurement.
{"formula": "TeS2", "space_group": "P-3m1", "property": "Bader charges", "method": {"name": "r²SCAN+rVV10, with Bader's analysis of the density", "program": "our DFT code", "known_error": "In our tests on over 100 crystals, our DFT code's and VASP's mean charges of an element differed by 0.01 e in the median, and by about 0.3 e at most, in perchlorates, where our DFT code's match a calculation with all the electrons."}, "notes": ["A Bader charge is not an oxidation state: in a salt it's usually smaller, and in an alloy it also counts how the atoms share the space.", "Our own script averages the atoms' charges, and gives any maximum of the density on a bond between two like atoms of a non-metal or metalloid to those atoms.", "The values leave out spin–orbit coupling."], "caution": "The crystal's structure or ground state is in some doubt; see the notes after the results.", "values": {"mean_charges_e": {"Te": 1.23, "S": -0.61}, "mean_basin_volumes_Å3": {"Te": 19.7, "S": 27.0}}, "structure": {"cell": {"a": 3.795, "c": 5.901}, "sites": [["Te", "1a", 0, 0, 0], ["S", "2d", "1/3", "2/3", 0.2624]], "relaxed_in": "r²SCAN+rVV10", "starting_structure": "a calculated one from the Open Quantum Materials Database"}, "ground_state": {"method": "r²SCAN+rVV10", "program": "our DFT code", "energy_above_hull_meV_per_atom": 85, "magnetic_order": "none"}, "notes_on_the_results": {"notes": ["The remaining notes are on the crystal's structure and ground state.", "Another structure of this formula, one built by analogy with a form of TeSe₂, in space group C2, whose strongest bonds, judged by their lengths, form chains, lies 33 meV per atom below the crystal.", "In r²SCAN+rVV10, a gap as narrow as this crystal's is often half the real one, or less."]}, "run_times": {"this_property": ["Our DFT code, r²SCAN+rVV10 single point with Bader charges (3 atoms, 700 k-points): 7 s on 4 vCPUs (AMD EPYC)."]}}